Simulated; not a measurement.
{"formula": "Ba2AuUS5", "space_group": "Cmc2_1", "property": "Bader charges", "method": {"name": "r²SCAN+rVV10, with Bader's analysis of the density", "program": "our DFT code", "known_error": "In our tests on over 100 crystals, our DFT code's and VASP's mean charges of an element differed by 0.01 e in the median, and by about 0.3 e at most, in perchlorates, where our DFT code's match a calculation with all the electrons."}, "notes": ["Sites are numbered by element in the order of the structure's list, and are given only where an element's atoms differ by 0.05 e or more.", "A Bader charge is not an oxidation state: in a salt it's usually smaller, and in an alloy it also counts how the atoms share the space.", "Our own script averages the atoms' charges, and gives any maximum of the density on a bond between two like atoms of a non-metal or metalloid to those atoms.", "Electrons between the atoms, as in an electride, count as an atom's unless the density has a maximum there.", "The values leave out spin–orbit coupling.", "The remaining notes are on the crystal's structure and ground state.", "A partly filled 5f shell has several states in r²SCAN, and a calculation can end in one that is up to 0.1 eV per atom above the lowest, with another gap and another ranking of the magnetic orders.", "The ground state's moments on uranium are the spins alone, without the orbital moments that spin–orbit coupling brings. The real moments on uranium, and their order, may be quite different, or they may vanish.", "r²SCAN puts the filled 5f levels of uranium too high and the empty ones too low, which can close a gap, and then makes its magnetic order unreliable.", "r²SCAN+rVV10 can give a metal moments that are too large, or that the real one lacks, and can choose the wrong order."], "structure": {"cell": {"a": 4.093, "b": 17.918, "c": 12.654}, "sites": [["Ba", "4a", 0, 0.1146, 0], ["Ba", "4a", 0, 0.1209, 0.3698], ["Au", "4a", 0, 0.4551, 0.2495], ["U", "4a", 0, 0.198, 0.6778], ["S", "4a", 0, 0.0529, 0.6429], ["S", "4a", 0, 0.2948, 0.0386], ["S", "4a", 0, 0.3008, 0.3187], ["S", "4a", 0, 0.3427, 0.6827], ["S", "4a", 0, 0.4983, 0.9263]], "relaxed_in": "r²SCAN+rVV10", "starting_structure": "a calculated one from the Alexandria database"}, "values": {"mean_charges_e": {"Ba": 1.48, "Au": 0.08, "U": 2.13, "S": -1.03}, "charges_of_unlike_sites_e": {"S1": -0.7, "S2": -1.14, "S3": -1.11, "S4": -1.18, "S5": -1.03}, "mean_basin_volumes_Å3": {"Ba": 25.8, "Au": 24.0, "U": 18.9, "S": 27.5}}, "ground_state": {"method": "r²SCAN+rVV10", "program": "our DFT code", "energy_above_hull_meV_per_atom": 26, "magnetic_order": "ferromagnetic"}, "run_times": {"this_property": ["Our DFT code, r²SCAN+rVV10 single point with Bader charges (18 atoms, 320 k-points, spin-polarised): 2.0 min on 16 vCPUs (Intel Xeon)."]}}